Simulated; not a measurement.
{"fragment": "SiF3N(CH3)2", "formula": "SiC2H6NF3", "face": "IrSi(011)", "about": "Part of a network of reactions for the thermal atomic layer deposition of IrSi on itself. The slab was cut from the crystal at rev-vdW-DF2's lattice (a = 5.556, b = 3.295, c = 6.265 Å), and is 7.4 Å thick, with its lowest 50% of atoms held and Si outermost. In rev-vdW-DF2 it had the lowest surface energy, by only 1 to 3%, of 38 endings of 9 low-index faces that aren't polar, each in its smallest cell, at chemical potentials midway between those of the film's equilibria with its two neighbouring solids. In rev-vdW-DF2's tests of this slab with Cl, CO and an adatom, a finer k-mesh than the energies' moved an energy of adsorption by up to 0.03 eV (1.6%), and more held layers by 0.07 eV (4.1%), where the percentages are of those energies' mean size.", "method": "Plane-wave PAW DFT. rev-vdW-DF2 made the structures and vibrations, from starts that learned potentials proposed, and r²SCAN+rVV10, optB88-vdW and RPBE are single points on those structures. optB88-vdW is close kin to rev-vdW-DF2, so their agreement shows little, and RPBE has no dispersion, so it binds large fragments too weakly. A star marks what is adsorbed. Each fragment is alone in its cell on a clean face, where a film that grows is crowded and rough. Energies are electronic, with no zero-point energy unless they say so. The slab is Ir48Si48, with its lowest 48 atoms held, in a cell of 1.57 nm² by 25 Å, with a dipole correction. Its k-mesh is 2×2 shifted for structures and 2×2 shifted for energies, which are extrapolated from a Gaussian smearing of 0.2 eV. Each energy had a search for lower electronic states. rev-vdW-DF2's also tested for a magnet, and the other methods have spin only where it found one. Free molecules and solids were relaxed in rev-vdW-DF2 too, in cells and meshes of their own, and each method has one cutoff for them and the slab. Atoms count as bonded within 1.22 times the sum of their covalent radii plus 0.1 Å, and hollows of different stacking aren't told apart. Wavenumbers are with the slab held still, so by the reduced mass the stretch of a bond to one of its atoms is too low, by up to about half where that atom is much the lighter.", "search": "The learned potential PET-MAD relaxed 112 starts, which were made by bringing the free molecule down onto the face, so a form that lies behind a barrier isn't among them. It then tried 96 changes to the lowest. Another learned potential relaxed 144 more starts. DFT relaxed 4 of the proposed structures.", "known_errors": ["Against 9 binding energies of H, O and small molecules on Ru, Rh and Ir, derived from measurements, the mean absolute error was 0.33 eV (29% of the mean size) in rev-vdW-DF2, 0.49 (43%) in r²SCAN+rVV10, 0.33 (29%) in optB88-vdW and 0.29 (25%) in RPBE. In rev-vdW-DF2, all of them were too strong. RPBE's error is mostly that of NH₃ and two alkanes, which it binds too weakly or not at all. In rev-vdW-DF2, 7 differences between them of over 0.2 eV (0.61 on average) were 25% off, and 100% had the right sign. So rev-vdW-DF2 missed our pass mark (0.2 eV and 25%, with differences under 50% off and 85% right in sign). Trends between faces are barely tested. No measured case had a halogen, a precursor or a large ligand, or was on Mo or a compound.", "A random 75 early fragments were searched again, about three times as hard and from another seed. In rev-vdW-DF2 that found a state over 0.1 eV lower (3% of a mean formation energy) in 6 of them, by at most 0.8 eV. The larger ones among them had had about 50 to 65 starts on PET-MAD, where later ones have 112."], "adsorption_energy_eV": {"reaction": "SiF3N(CH3)2(g) → SiF3N(CH3)2*", "rev-vdW-DF2": -0.98, "r²SCAN+rVV10": -1.27, "optB88-vdW": -1.02, "RPBE": 0.13, "range": "1.40 eV, 165% of their mean size (0.29 eV without RPBE)", "signs": "differ, but only by RPBE's"}, "formation_energy_eV": {"reaction": "2 CH4(g) + NH3(g) + SiH4(g) + 3 HF(g) → SiF3N(CH3)2* + 6 H2(g)", "rev-vdW-DF2": -3.55, "r²SCAN+rVV10": -3.92, "optB88-vdW": -3.8, "RPBE": -1.51, "range": "2.41 eV, 75% of their mean size (0.37 eV without RPBE)", "signs": "agree"}, "desorption": {"about": "Whole, by detailed balance with an ideal gas, assuming that every collision sticks with no barrier, on 15 sites a nm². It may react sooner. The adsorbate's atoms vibrate harmonically on a rigid slab, with imaginary modes and those under 50 cm⁻¹ raised to that, which understates the entropy of what is loosely bound.", "°C": [200, 300, 400], "rev-vdW-DF2_zero_point_change_on_adsorbing_eV": 0.04, "free_energy_of_adsorption_at_10_Pa_eV": {"rev-vdW-DF2": [0.43, 0.7, 0.98], "r²SCAN+rVV10": [0.13, 0.41, 0.69], "optB88-vdW": [0.39, 0.66, 0.94]}, "log10_rate_constant_per_s": {"rev-vdW-DF2": [8.4, 10.0, 11.1], "r²SCAN+rVV10": [5.3, 7.4, 8.9], "optB88-vdW": [8.0, 9.7, 10.8], "range": [3.1, 2.6, 2.2]}, "unbound_at_this_structure_or_too_weakly_bound_for_a_rate_in": ["RPBE"]}, "in_rev-vdW-DF2": {"bonded": "N to 1 Si", "bonds_to_the_slab_Å": {"N5–Si(s)": [2.08]}, "own_bonds_Å": {"C1–N5": 1.5, "N5–C6": 1.51, "N5–Si10": 1.78, "Si10–F11": 1.59, "Si10–F12": 1.57, "Si10–F13": 1.58}, "bader_charge_e": -0.05, "bader_charges_e": {"C1": 0.24, "N5": -1.52, "C6": 0.24, "Si10": 3.24, "F11": -0.84, "F12": -0.85, "F13": -0.85}, "work_function_eV": {"clean": 4.95, "with_it": 4.28}, "largest_move_of_a_slab_atom_Å": 0.11, "wavenumbers_cm-1": "18 33 57 77 90 135 160 219 234 244 269 286 292 306 373 401 463 637 821 870 937 974 988 1080 1089 1152 1212 1383 1409 1416 1425 1444 1447 2930 2935 3014 3016 3022 3032", "poses_and_their_eV_above_it_on_the_structures_mesh": [["N to 1 Si", 0.0], ["N to 1 Si", 0.02]], "structure_Å": "C1 0.00 0.00 2.68; H2 0.21 -0.13 3.75; H3 0.94 0.02 2.11; H4 -0.54 0.94 2.52; N5 -0.83 -1.15 2.18; C6 -0.11 -2.43 2.51; H7 -0.69 -3.29 2.13; H8 0.86 -2.42 1.99; H9 0.04 -2.51 3.59; Si10 -2.41 -1.09 2.98; F11 -2.13 -0.98 4.54; F12 -3.22 0.19 2.56; F13 -3.22 -2.43 2.78; Si(s) -1.02 -1.04 0.11"}, "run_times": ["a search for a fragment's poses with the learned potential PET-MAD (109 atoms): 787 s on 16 vCPUs (AMD EPYC).", "relaxations with a learned potential, and not DFT (109 atoms): 28 s on one shared H100.", "rev-vdW-DF2 relaxation of a slab, 5 runs (96 to 109 atoms): 55 to 1,158 s each on 16 vCPUs (AMD EPYC, Intel Xeon).", "rev-vdW-DF2 single point on a slab, with a search for lower electronic states, 3 runs (96 to 109 atoms): 29 to 389 s each on 16 vCPUs (AMD EPYC).", "r²SCAN+rVV10 single point on a slab, with a search for lower electronic states, 2 runs (96 to 109 atoms): 116 to 228 s each on 16 vCPUs (AMD EPYC, Intel Xeon).", "optB88-vdW single point on a slab, with a search for lower electronic states, 2 runs (96 to 109 atoms): 31 to 62 s each on 16 vCPUs (AMD EPYC).", "RPBE single point on a slab, with a search for lower electronic states, 2 runs (96 to 109 atoms): 21 to 53 s each on 16 vCPUs (AMD EPYC).", "rev-vdW-DF2 force constants of an adsorbate by finite differences in the DFT code, 3 runs (109 atoms): 632 to 757 s each on 16 vCPUs (AMD EPYC, Intel Xeon)."]}